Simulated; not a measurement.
{"formula": "BaLu2CoO5", "space_group": "Pnma", "property": "electric field gradients and quadrupole couplings", "method": {"name": "r²SCAN+U (U = 2.3 eV on Co)", "program": "dft", "known_error": "In our tests on 74 crystals, none a known magnet or with a U, 83 quadrupole couplings lay typically 10% from the measured ones, but small ones can be far off, and in four salts with nearly degenerate d orbitals Fe's Mössbauer splittings were mostly 1.6 to 3 times too large."}, "notes": ["The gradients are for atoms at rest. Vzz is the tensor's principal value of largest size. A coupling is the size of eQVzz/h, for the isotope's tabulated quadrupole moment Q (Stone, IAEA, INDC(NDS)-0833, 2021). A site's number counts its element's sites in the structure's order.", "Spin–orbit coupling is left out, which can move the gradients at and beside Lu. In our tests it moved some heavy elements' by next to nothing, and Bi's in Bi₂Se₃ by over half.", "The gradients are those of the magnetic state, whose order, uneven filling of the orbitals or slight distortion can give a site a gradient or an asymmetry that the structure's symmetry forbids. Where it makes a site's atoms differ, the largest is given. An NQR line leaves out the hyperfine field of that order, which would split it.", "The remaining notes are on the crystal's structure and ground state.", "In our tests on oxides, the gap in r²SCAN with a U missed measured ones by 0.5 eV on average, and was about as often too wide as too narrow.", "r²SCAN+U can choose the wrong magnetic order, or give one to a crystal that really has none."], "caution": "Some of these results are doubtful; see the notes after them.", "values": {"sites": {"Ba": {"Vzz_1e21_V_per_m2": 10.1, "asymmetry": 0.23, "isotope": "137Ba", "quadrupole_coupling_size_MHz": 57.8, "highest_NQR_line_MHz": 29.1}, "Lu1": {"Vzz_1e21_V_per_m2": 7.55, "asymmetry": 0.94, "isotope": "175Lu", "quadrupole_coupling_size_MHz": 637, "highest_NQR_line_MHz": 124}, "Lu2": {"Vzz_1e21_V_per_m2": -1.97, "asymmetry": 0.52, "isotope": "175Lu", "quadrupole_coupling_size_MHz": 166, "highest_NQR_line_MHz": 34.6}, "Co": {"Vzz_1e21_V_per_m2": 10.1, "asymmetry": 0.53, "Vzz_axis": "at 14° to its shortest bond (to O)", "isotope": "59Co", "quadrupole_coupling_size_MHz": 103, "highest_NQR_line_MHz": 21.4}, "O1": {"Vzz_1e21_V_per_m2": 3.18, "asymmetry": 0.33, "isotope": "17O", "quadrupole_coupling_size_MHz": 1.97, "highest_NQR_line_MHz": 0.578}, "O2": {"Vzz_1e21_V_per_m2": 2.23, "asymmetry": 0.94, "isotope": "17O", "quadrupole_coupling_size_MHz": 1.38, "highest_NQR_line_MHz": 0.368}, "O3": {"Vzz_1e21_V_per_m2": 2.01, "asymmetry": 0.58, "isotope": "17O", "quadrupole_coupling_size_MHz": 1.25, "highest_NQR_line_MHz": 0.354}}}, "structure": {"cell": {"a": 12.117, "b": 5.647, "c": 6.972}, "sites": [["Ba", "4c", 0.0999, 0.25, 0.0801], ["Lu", "4c", 0.2081, 0.25, 0.6217], ["Lu", "4c", 0.4257, 0.25, 0.9021], ["Co", "4c", 0.347, 0.25, 0.3073], ["O", "4c", 0.3968, 0.25, 0.5801], ["O", "8d", 0.0654, 0.5013, 0.6652], ["O", "8d", 0.2248, 0.5005, 0.3643]], "relaxed_in": "r²SCAN+U (U = 2.3 eV on Co)", "starting_structure": "a calculated one from the Materials Project"}, "ground_state": {"method": "r²SCAN+U", "program": "dft", "energy_above_hull_meV_per_atom": 1, "magnetic_order": "antiferromagnetic"}, "notes_on_the_results": {"notes": ["By Löwdin's projections, Co's d orbitals hold 7.25 electrons, and dxy + dx²−y² − (dxz + dyz)/2 − dz² is +0.20, with z along the axis of Vzz. These counts move charge from anions to cations, so they compare only between sites with like neighbours, and to about 0.03 electron. A positive imbalance makes Vzz more positive, but uneven p orbitals, which aren't counted, often outweigh it.", "Where the asymmetry is near 1, Vzz's sign and axis say little.", "The remaining notes are on the crystal's structure and ground state.", "Learned potentials relaxed some other structures of this formula and put them higher, and DFT didn't calculate them, so one may still be lower.", "The electrons with a U may settle in several states, and this is the lowest that a search found in this cell."]}, "run_times": {"this_property": ["r²SCAN+U single point with electric field gradients (72 atoms, 48 k-points, spin-polarised): 5.9 min on 16 vCPUs (AMD EPYC).", "r²SCAN+U single point (72 atoms, 48 k-points, spin-polarised): 6.9 min on 16 vCPUs (AMD EPYC).", "Together these used 3.4 vCPU-hours."]}}